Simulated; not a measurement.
{"formula": "KCd2Cl5", "space_group": "Cmcm", "property": "refractive index and optical absorption", "method": {"name": "r²SCAN+rVV10 by independent particles, moved to HSE06's gap, without excitons, local fields, phonons or spin–orbit coupling", "program": "dft", "known_error": "In our tests on 54 crystals with direct gaps over 1.2 eV, it missed the refractive index measured below the gap by 3% on average, while Abbe numbers were about a quarter too high, and absorption near the edge was often only half the measured."}, "notes": ["The onsets rest on HSE06's gap, which is too narrow in such halides, and leave out excitons, which lower a real edge and so take back part of that error. In our tests on five, that gap lay from 1.5 eV under the measured edge of absorption to 0.3 above it.", "The remaining notes are on the crystal's structure and ground state.", "The gap of a halide in r²SCAN+rVV10 is typically 25 to 35% too narrow, by our tests."], "structure": {"cell": {"a": 5.37, "b": 11.877, "c": 12.895}, "sites": [["K", "4c", 0, 0.0113, 0.25], ["Cd", "8f", 0, 0.3517, 0.0588], ["Cl", "4c", 0, 0.2772, 0.25], ["Cl", "8f", 0, 0.1571, 0.5384], ["Cl", "8f", 0, 0.445, 0.624]], "relaxed_in": "r²SCAN+rVV10", "starting_structure": "a calculated one from the Alexandria database"}, "values": {"refractive_index_at_long_wavelengths": 1.79, "electronic_permittivity": 3.21, "refractive_index_at_589_nm": 1.82, "refractive_index_at_589_nm_by_polarisation": {"along a": 1.82, "along b": 1.82, "along c": 1.84}, "birefringence_at_long_wavelengths": 0.021, "birefringence_at_589_nm": 0.024, "abbe_number": 35, "onset_of_direct_absorption_at_1_per_μm_eV": 4.91, "onset_above_band_gap_eV": 0.75, "onset_of_direct_absorption_at_10_per_μm_eV": 5.46, "direct_absorption_at_589_nm_per_μm": 0, "efficiency_of_an_ideal_solar_cell_0.5_μm_thick_by_direct_absorption_percent": 0.0}, "ground_state": {"method": "r²SCAN+rVV10", "program": "dft", "energy_above_hull_meV_per_atom": 36, "magnetic_order": "none"}, "notes_on_the_results": {"notes": ["Every transition is moved up by 0.76 eV, which makes the least direct gap 4.30 eV, as in HSE06. The band gap in HSE06 is 4.17 eV, and without phonons nothing is absorbed between the two.", "The transition across r²SCAN+rVV10's least direct gap, at Γ, is weak: its Kane energy 2|p|²/m is 0.38 eV, as a mean over polarisations (0.00 along a, 0.00 along b and 1.1 along c). The first transition at that point whose mean Kane energy is 1 eV or more lies 0.65 eV higher.", "Direct absorption that is under 1 per μm, but can still matter in a thick piece, begins at the least direct gap of 4.30 eV.", "Some polarisation reaches 1 per μm at 4.40 eV, and at 5.02 eV all of them do, a spread of 0.62 eV. By axis, it is first reached at 5.02 eV along a, 4.93 eV along b and 4.40 eV along c.", "Up to 11 eV, the mean ε₂, smoothed by 0.1 eV, has peaks of 2.8 at 7.4 eV and 4.8 at 8.7 eV."]}, "run_times": {"this_property": ["HSE06 single point with band energies (16 atoms, 24 k-points, bands at 3 k-points): 33 s on 16 vCPUs (Intel Xeon).", "r²SCAN+rVV10 single point with independent-particle optics (16 atoms, 48 k-points, 24-point k-mesh for the optics, 159 bands, k·p interpolation between the k-points): 92 s on 4 vCPUs (Intel Xeon).", "r²SCAN+rVV10 single point with independent-particle optics (16 atoms, 48 k-points, 1 k-point for the optics, 38 empty bands): 43 s on 4 vCPUs (Intel Xeon).", "Together these used 18 vCPU-minutes."]}}